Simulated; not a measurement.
{"formula": "LiInRh4O8", "space_group": "F-43m", "property": "dielectric response", "method": {"name": "r²SCAN perturbation theory, at 0 K", "program": "dft", "known_error": "In our tests against measurements, in r²SCAN, electronic permittivities over 5, in transition metals' compounds, were typically 16% too high (12 crystals), and static ones under 20 in those compounds were 13% off (10, mostly measured at room temperature)."}, "notes": ["In our tests on crystals that have gaps under 1.5 eV and no Pb or Bi, the electronic permittivity was up to 40% off.", "The indices and the reflectance, at normal incidence, hold well below the gap and above the vibrations, and the polarisability is by Clausius and Mossotti's relation.", "Tensors have x along a and y in the plane of a and b, and a Born tensor is that of the atom at its site's listed position, with a row for each direction of the field. An element's sites are numbered in the structure's order.", "The listed frequencies are harmonic, at Γ and transverse, with each degenerate set given once. Stability away from Γ wasn't calculated.", "The static permittivity is for a cell that keeps its shape, so it leaves out any part from a piezoelectric strain.", "The remaining notes are on the crystal's structure and ground state.", "The gap of an oxide of Zn, Cd, In or tetravalent Sn in r²SCAN is often half the real one."], "caution": "Some of these results are doubtful; see the notes after them.", "structure": {"cell": {"a": 8.648}, "sites": [["Li", "4a", 0, 0, 0], ["In", "4c", 0.25, 0.25, 0.25], ["Rh", "16e", 0.6272, 0.6272, 0.6272], ["O", "16e", 0.3885, 0.3885, 0.3885], ["O", "16e", 0.8615, 0.8615, 0.8615]], "relaxed_in": "r²SCAN", "starting_structure": "a calculated one from the Materials Cloud three-dimensional crystals database, as copied in the data set Massive Atomic Diversity"}, "values": {"static_permittivity": 10.9, "electronic_permittivity": 7.26, "ionic_permittivity": 3.65, "refractive_index": 2.69, "principal_refractive_indices": [2.694, 2.694, 2.694], "birefringence": 0.0, "reflectance_below_the_gap": 0.21, "electronic_polarisability_Å3_per_formula_unit": 26.1, "static_permittivity_tensor": [[10.9, 0, 0], [0, 10.9, 0], [0, 0, 10.9]], "electronic_permittivity_tensor": [[7.26, 0, 0], [0, 7.26, 0], [0, 0, 7.26]], "born_charges_e": [{"site": "Li", "mean": 1.25}, {"site": "In", "mean": 3.18}, {"site": "Rh", "mean": 2.72, "tensor": [[2.72, 0.69, 0.69], [0.69, 2.72, 0.69], [0.69, 0.69, 2.72]]}, {"site": "O1", "mean": -2.02, "tensor": [[-2.02, 0.1, 0.1], [0.1, -2.02, 0.1], [0.1, 0.1, -2.02]]}, {"site": "O2", "mean": -1.8, "tensor": [[-1.8, 0.14, 0.14], [0.14, -1.8, 0.14], [0.14, 0.14, -1.8]]}], "infrared_active_frequencies_cm-1": [156, 279, 329, 480, 510, 542, 599], "permittivity_that_each_adds": [0.63, 0.02, 0.54, 0.0, 1.71, 0.51, 0.24], "other_optical_frequencies_cm-1": [177, 283, 380, 443, 448, 482, 483, 546, 626], "highest_polar_longitudinal_frequency_cm-1": 630}, "ground_state": {"method": "r²SCAN", "program": "dft", "energy_above_hull_meV_per_atom": 5, "magnetic_order": "none"}, "notes_on_the_results": {"notes": ["The k-mesh may be coarse for the vibrations. It wasn't refined further, since a small error in their forces would change the static permittivity by under 4%.", "The least direct gap is only 0.94 eV in r²SCAN, whose gaps are usually too narrow, so the electronic permittivity and the figures that grow with it may be too large. In our tests r²SCAN's ε∞ was 7% above measurement in GaAs, but 29% in Cu₂O, whose band edge has d states.", "Of the 3.65 that the ions add to the mean permittivity, 1.71 comes from the vibration at 510 cm⁻¹ (kinetic energy 84% O and 16% Rh), 0.63 from that at 156 cm⁻¹ (73% In and 19% Rh) and 0.54 from that at 329 cm⁻¹ (82% Li and 15% Rh). The polar vibrations' mean frequency, weighted by what each adds and taken over inverse squares, is 301 cm⁻¹.", "The lowest optical vibration's kinetic energy is 73% In and 19% Rh, and the highest one's 100% O."]}, "run_times": {"this_property": ["r²SCAN DFPT Γ-point phonons, permittivity and Born charges with their ground state (14 atoms, 5×5×5 k-mesh, further k-points of its own for the field's response): 45 s on 16 vCPUs (AMD EPYC)."]}}